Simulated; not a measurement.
{"formula": "Ti6O", "space_group": "P-31m", "property": "relaxed structure and formation energy", "method": {"name": "r²SCAN", "program": "dft", "known_error": "On alloys and other crystals with few anions or none in our tests, it missed measured formation enthalpies by 0.05 eV per atom and volumes by 1.5% on average. Its competing phases and elements may have used one too. Put on one zero, their energies agreed within 0.13 meV per atom in nine of ten, but about one magnetic run in fifty ended in another state."}, "notes": ["A learned potential took the relaxation's first steps, and DFT finished it. No distortion of lower symmetry was looked for, except any that an order of spins or orbitals brings, so the crystal may be unstable against one.", "The hull is built from a list of measured and predicted phases of these elements, in the same method. Most of those were relaxed by a learned potential and then loosely by DFT, which in a few left the potential's cell as it was.", "In our tests the cohesive energies of 22 transition metals missed by 0.4 eV per atom on average, and a compound carries its elements' errors in proportion.", "The states at the Fermi level are averaged over about 0.1 eV.", "The formation energy is relative to ω-Ti (lower in r²SCAN than its usual form) and O₂ molecules.", "A real form can lie above another if it is made at high pressure or temperature. DFT can also misrank two forms, as r²SCAN puts rutile above anatase, and hcp Co above bcc."], "structure": {"cell": {"a": 5.104, "c": 4.724}, "sites": [["Ti", "6k", 0.3305, 0, 0.2604], ["O", "1a", 0, 0, 0]], "relaxed_in": "r²SCAN", "before_relaxation": {"source": "a calculated one from the Materials Project", "space_group": "P-31m", "cell": {"a": 5.105, "c": 4.731}, "sites": [["Ti", "6k", 0.3311, 0, 0.2607], ["O", "1a", 0, 0, 0]]}}, "values": {"formation_energy_eV_per_atom": -0.875, "energy_above_hull_meV_per_atom": 12, "cohesive_energy_eV_per_atom": 5.3, "band_gap_eV": 0.0, "states_at_fermi_level_per_eV_per_atom": 0.62, "unenhanced_sommerfeld_coefficient_mJ_per_K2_per_mol_of_atoms": 1.47, "density_g_per_cm3": 4.72, "volume_Å3_per_atom": 15.23, "magnetic_order": "none", "dimensions_of_bonding": 3, "is_polar": false, "nearest_neighbours_Å": {"Ti–O": 2.09}, "neighbours": {"Ti": "1 O at 2.09 Å and 12 Ti at 2.82 to 3.01 Å", "O": "6 Ti at 2.09 Å [OTi₆ octahedron]"}, "lowest_mixture_of_other_formulas": [{"formula": "Ti3O", "space_group": "Cmmm", "share_of_atoms": 0.571, "formation_energy_eV_per_atom": -1.531, "structure_is_from": "our own calculations"}, {"formula": "Ti", "share_of_atoms": 0.429}], "energy_above_that_mixture_meV_per_atom": 0}, "measured": ["Measured: volume 15.43 Å³/atom (diffraction)."], "notes_on_the_results": {"notes": ["The crystal lies 12 meV per atom above another structure of this formula, a measured one (COD 1529015) in space group P-31c. That structure has a formation energy of −0.886 eV per atom and 15.2 Å³ per atom, and is listed with 14 atoms in its primitive cell. On its own mesh of k-points, that structure's gap is zero in r²SCAN.", "The Ti₃O in the mixture lies 6 meV per atom below a measured form, which is in space group P-31c (COD 1529954).", "The relaxed crystal is itself among the listed phases, one from the Materials Project, and the Materials Project or the COD lists a sample in its space group.", "No lower state came from starting with parallel spins."]}, "run_times": {"relaxation_and_ground_state": ["r²SCAN single point, 5 runs (7 atoms): from 6 s (392 k-points, light settings) to 11 s (1,100 k-points) on 4 vCPUs (AMD EPYC), summing to 43 s.", "r²SCAN relaxation (7 atoms, 8×8×8 k-mesh, 5 steps): 9 s on 16 vCPUs (AMD EPYC).", "r²SCAN single point with band energies (7 atoms, 576 k-points, bands at 266 k-points): 8 s on 16 vCPUs (AMD EPYC).", "Together these used 7.4 vCPU-minutes."]}}